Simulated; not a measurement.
{"formula": "C18H32O22Y2", "space_group": "P-1", "property": "electric field gradients and quadrupole couplings", "method": {"name": "r²SCAN+rVV10", "program": "dft", "known_error": "In our tests on 74 crystals, 83 quadrupole couplings of various elements lay typically 10% from the measured ones, and within 25% four times in five, though small ones can be far off."}, "notes": ["The gradients are for atoms at rest. Vzz is the tensor's principal value of largest size. A coupling is the size of eQVzz/h, for the isotope's tabulated quadrupole moment Q (Stone, IAEA, INDC(NDS)-0833, 2021). A site's number counts its element's sites in the structure's order.", "Our tests had no ²H. Where water or a CH₃, NH₃ or NH₄ group turns, a measured coupling is an average, and can be far smaller.", "The remaining notes are on the crystal's structure and ground state.", "The gap in r²SCAN+rVV10 is typically 20 to 30% too narrow, by our tests."], "caution": "Some of these results are doubtful; see the notes after them.", "values": {"sites": {"Y": {"Vzz_1e21_V_per_m2": 5.38, "asymmetry": 0.55}, "H1": {"Vzz_1e21_V_per_m2": 3.41, "asymmetry": 0.11, "isotope": "2H", "quadrupole_coupling_size_MHz": 0.236, "highest_NQR_line_MHz": 0.183}, "H2": {"Vzz_1e21_V_per_m2": 2.87, "asymmetry": 0.14, "isotope": "2H", "quadrupole_coupling_size_MHz": 0.199, "highest_NQR_line_MHz": 0.156}, "H3": {"Vzz_1e21_V_per_m2": 2.78, "asymmetry": 0.05, "isotope": "2H", "quadrupole_coupling_size_MHz": 0.192, "highest_NQR_line_MHz": 0.147}, "H4": {"Vzz_1e21_V_per_m2": 2.83, "asymmetry": 0.08, "isotope": "2H", "quadrupole_coupling_size_MHz": 0.195, "highest_NQR_line_MHz": 0.151}, "H5": {"Vzz_1e21_V_per_m2": 3.1, "asymmetry": 0.12, "isotope": "2H", "quadrupole_coupling_size_MHz": 0.214, "highest_NQR_line_MHz": 0.167}, "H6": {"Vzz_1e21_V_per_m2": 3.45, "asymmetry": 0.13, "isotope": "2H", "quadrupole_coupling_size_MHz": 0.239, "highest_NQR_line_MHz": 0.187}, "H7": {"Vzz_1e21_V_per_m2": 3.54, "asymmetry": 0.13, "isotope": "2H", "quadrupole_coupling_size_MHz": 0.244, "highest_NQR_line_MHz": 0.191}, "H8": {"Vzz_1e21_V_per_m2": 2.77, "asymmetry": 0.06, "isotope": "2H", "quadrupole_coupling_size_MHz": 0.192, "highest_NQR_line_MHz": 0.146}, "H9": {"Vzz_1e21_V_per_m2": 3.06, "asymmetry": 0.14, "isotope": "2H", "quadrupole_coupling_size_MHz": 0.211, "highest_NQR_line_MHz": 0.166}, "H10": {"Vzz_1e21_V_per_m2": 3.74, "asymmetry": 0.09, "isotope": "2H", "quadrupole_coupling_size_MHz": 0.258, "highest_NQR_line_MHz": 0.2}, "H11": {"Vzz_1e21_V_per_m2": 2.75, "asymmetry": 0.05, "isotope": "2H", "quadrupole_coupling_size_MHz": 0.19, "highest_NQR_line_MHz": 0.145}, "H12": {"Vzz_1e21_V_per_m2": 3.59, "asymmetry": 0.11, "isotope": "2H", "quadrupole_coupling_size_MHz": 0.248, "highest_NQR_line_MHz": 0.193}, "H13": {"Vzz_1e21_V_per_m2": 2.76, "asymmetry": 0.04, "isotope": "2H", "quadrupole_coupling_size_MHz": 0.191, "highest_NQR_line_MHz": 0.145}, "H14": {"Vzz_1e21_V_per_m2": 2.82, "asymmetry": 0.17, "isotope": "2H", "quadrupole_coupling_size_MHz": 0.195, "highest_NQR_line_MHz": 0.154}, "H15": {"Vzz_1e21_V_per_m2": 2.8, "asymmetry": 0.08, "isotope": "2H", "quadrupole_coupling_size_MHz": 0.194, "highest_NQR_line_MHz": 0.149}, "H16": {"Vzz_1e21_V_per_m2": 3.32, "asymmetry": 0.1, "isotope": "2H", "quadrupole_coupling_size_MHz": 0.23, "highest_NQR_line_MHz": 0.178}, "C1": {"Vzz_1e21_V_per_m2": 3.77, "asymmetry": 0.5}, "C2": {"Vzz_1e21_V_per_m2": 4.03, "asymmetry": 0.28}, "C3": {"Vzz_1e21_V_per_m2": 2.72, "asymmetry": 0.54}, "C4": {"Vzz_1e21_V_per_m2": 3.75, "asymmetry": 0.47}, "C5": {"Vzz_1e21_V_per_m2": 3.73, "asymmetry": 0.51}, "C6": {"Vzz_1e21_V_per_m2": 2.85, "asymmetry": 0.5}, "C7": {"Vzz_1e21_V_per_m2": 4.2, "asymmetry": 0.26}, "C8": {"Vzz_1e21_V_per_m2": 2.71, "asymmetry": 0.57}, "C9": {"Vzz_1e21_V_per_m2": 3.81, "asymmetry": 0.32}, "O1": {"Vzz_1e21_V_per_m2": -12.1, "asymmetry": 0.83, "Vzz_axis": "at 84° to the line to its nearest atom, an H", "isotope": "17O", "quadrupole_coupling_size_MHz": 7.48, "highest_NQR_line_MHz": 2.03}, "O2": {"Vzz_1e21_V_per_m2": -10.7, "asymmetry": 0.71, "Vzz_axis": "at 89° to its shortest bond (to C)", "isotope": "17O", "quadrupole_coupling_size_MHz": 6.6, "highest_NQR_line_MHz": 1.83}, "O3": {"Vzz_1e21_V_per_m2": -10.8, "asymmetry": 0.9, "Vzz_axis": "at 88° to its shortest bond (to C)", "isotope": "17O", "quadrupole_coupling_size_MHz": 6.68, "highest_NQR_line_MHz": 1.8}, "O4": {"Vzz_1e21_V_per_m2": -12.8, "asymmetry": 0.62, "Vzz_axis": "at 87° to its shortest bond (to C)", "isotope": "17O", "quadrupole_coupling_size_MHz": 7.92, "highest_NQR_line_MHz": 2.23}, "O5": {"Vzz_1e21_V_per_m2": -11.6, "asymmetry": 0.87, "Vzz_axis": "at 90° to its shortest bond (to C)", "isotope": "17O", "quadrupole_coupling_size_MHz": 7.17, "highest_NQR_line_MHz": 1.94}, "O6": {"Vzz_1e21_V_per_m2": -13.7, "asymmetry": 0.73, "Vzz_axis": "at 87° to the line to its nearest atom, an H", "isotope": "17O", "quadrupole_coupling_size_MHz": 8.5, "highest_NQR_line_MHz": 2.35}, "O7": {"Vzz_1e21_V_per_m2": -12.5, "asymmetry": 0.77, "Vzz_axis": "at 86° to the line to its nearest atom, an H", "isotope": "17O", "quadrupole_coupling_size_MHz": 7.73, "highest_NQR_line_MHz": 2.12}, "O8": {"Vzz_1e21_V_per_m2": -11.7, "asymmetry": 0.79, "Vzz_axis": "at 89° to its shortest bond (to C)", "isotope": "17O", "quadrupole_coupling_size_MHz": 7.26, "highest_NQR_line_MHz": 1.99}, "O9": {"Vzz_1e21_V_per_m2": -10.9, "asymmetry": 0.77, "Vzz_axis": "at 88° to its shortest bond (to C)", "isotope": "17O", "quadrupole_coupling_size_MHz": 6.74, "highest_NQR_line_MHz": 1.85}, "O10": {"Vzz_1e21_V_per_m2": -12.4, "asymmetry": 0.92, "Vzz_axis": "at 87° to the line to its nearest atom, an H", "isotope": "17O", "quadrupole_coupling_size_MHz": 7.7, "highest_NQR_line_MHz": 2.06}, "O11": {"Vzz_1e21_V_per_m2": -12.3, "asymmetry": 0.82, "Vzz_axis": "at 89° to the line to its nearest atom, an H", "isotope": "17O", "quadrupole_coupling_size_MHz": 7.64, "highest_NQR_line_MHz": 2.08}}}, "structure": {"cell": {"a": 9.092, "b": 9.309, "c": 9.629, "alpha": 75.65, "beta": 64.31, "gamma": 90.25}, "sites": [["Y", "2i", 0.065, 0.1213, 0.1401], ["H", "2i", -0.0219, 0.2428, 0.883], ["H", "2i", 0.0819, 0.6642, -0.0095], ["H", "2i", 0.096, 0.5757, 0.3167], ["H", "2i", 0.1262, 0.3135, 0.3942], ["H", "2i", 0.1795, 0.0761, 0.3909], ["H", "2i", 0.225, 0.4398, 0.9777], ["H", "2i", 0.3162, 0.3752, 0.0825], ["H", "2i", 0.3109, 0.6532, 0.4695], ["H", "2i", 0.3335, 0.169, 0.23], ["H", "2i", 0.2909, 0.7975, 0.1739], ["H", "2i", 0.3088, 0.9747, 0.5817], ["H", "2i", 0.4322, 0.6564, 0.8456], ["H", "2i", 0.4655, 0.4782, 0.6775], ["H", "2i", 0.4504, 0.7001, 0.9849], ["H", "2i", 0.4381, 0.932, 0.315], ["H", "2i", 0.4797, 0.8072, 0.1301], ["C", "2i", 0.0116, 0.1631, 0.6364], ["C", "2i", 0.0162, 0.57, 0.4411], ["C", "2i", 0.0478, 0.3081, 0.5185], ["C", "2i", 0.2243, 0.6584, 0.7182], ["C", "2i", 0.2986, 0.0476, 0.8386], ["C", "2i", 0.33, 0.6103, 0.5753], ["C", "2i", 0.4295, 0.0019, 0.5719], ["C", "2i", 0.4423, 0.0391, 0.6928], ["C", "2i", 0.4474, 0.5212, 0.5708], ["O", "2i", 0.0146, 0.2915, 0.9441], ["O", "2i", 0.0764, 0.0523, 0.5913], ["O", "2i", 0.0862, 0.8551, 0.2153], ["O", "2i", 0.1237, 0.7477, 0.7047], ["O", "2i", 0.1537, 1.0038, 0.8677], ["O", "2i", 0.2172, 0.3598, 0.0694], ["O", "2i", 0.2333, 0.0976, 0.2729], ["O", "2i", 0.2399, 0.613, 0.8465], ["O", "2i", 0.3239, 0.1036, 0.9356], ["O", "2i", 0.3819, 0.7384, 0.1601], ["O", "2i", 0.4855, 0.3166, 0.1224]], "relaxed_in": "r²SCAN+rVV10", "starting_structure": "a measured one from the Crystallography Open Database"}, "ground_state": {"method": "r²SCAN+rVV10", "program": "dft", "energy_above_hull_meV_per_atom": 125, "magnetic_order": "none"}, "notes_on_the_results": {"notes": ["By Löwdin's projections, O4's p orbital along the axis of Vzz holds 1.82 electrons, and the two across it 1.51 each on average; O6's p orbital along the axis of Vzz holds 1.94 electrons, and the two across it 1.57 each on average; O7's p orbital along the axis of Vzz holds 1.92 electrons, and the two across it 1.58 each on average. These counts move charge from anions to cations, so they compare only between sites with like neighbours, and to about 0.03 electron. In our tests such counts followed large changes of a gradient, but not always those of about 10%.", "Where the asymmetry is near 1, Vzz's sign and axis say little.", "The remaining notes are on the crystal's structure and ground state.", "Its volume ends 5% smaller than in the measured structure from which it began."]}, "run_times": {"this_property": ["r²SCAN+rVV10 single point with electric field gradients (74 atoms, 4×4×4 k-mesh): 42 s on 16 vCPUs (AMD EPYC).", "r²SCAN+rVV10 single point (74 atoms, 4×4×4 k-mesh): 55 s on 16 vCPUs (AMD EPYC).", "Together these used 26 vCPU-minutes."]}}